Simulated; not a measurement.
{"formula": "La3NiAlS7", "space_group": "P6_3", "property": "dielectric response", "method": {"name": "r²SCAN finite displacements for the vibrations and the Born charges, by forces and Berry phases, and HSE06 perturbation theory for the electronic permittivity, at 0 K, in its magnetic order", "program": "dft", "known_error": "In our tests of this method on magnetic insulators in which HSE06 gave a value, most of them with a U, the electronic permittivity was typically 5% from the measured one (12 crystals, whose mean errors reached 10%), and the static one typically 7% (15, many measured at room temperature, whose mean errors reached 21%)."}, "notes": ["The indices and the reflectance, at normal incidence, hold well below the gap and above the vibrations, and the polarisability is by Clausius and Mossotti's relation. A single permittivity is a mean over directions, and the single index and the reflectance follow from the mean electronic permittivity. The principal indices are listed lowest first, and the birefringence is their spread.", "Tensors have x along a and y in the plane of a and b, and a Born tensor is that of the atom at its site's listed position, with a row for each direction of the field. An element's sites are numbered in the structure's order.", "The listed frequencies are harmonic, at Γ and transverse, with each degenerate set given once. Stability away from Γ wasn't calculated.", "The static permittivity is for a cell that keeps its shape, so it leaves out any part from a piezoelectric strain.", "The remaining notes are on the crystal's structure and ground state.", "r²SCAN can choose the wrong magnetic order, or give one to a crystal that really has none."], "caution": "Some of these results are doubtful; see the notes after them.", "structure": {"cell": {"a": 10.134, "c": 6.13}, "sites": [["La", "6c", 0.1439, 0.3736, 0], ["Ni", "2a", 0, 0, 0.3053], ["Al", "2b", "1/3", "2/3", 0.4229], ["S", "2b", "1/3", "2/3", 0.7846], ["S", "6c", 0.0875, 0.2227, 0.5644], ["S", "6c", 0.0999, 0.579, 0.2793]], "relaxed_in": "r²SCAN", "starting_structure": "a calculated one from the Materials Project"}, "values": {"static_permittivity": 16.1, "electronic_permittivity": 6.13, "ionic_permittivity": 9.99, "refractive_index": 2.48, "principal_refractive_indices": [2.469, 2.469, 2.488], "birefringence": 0.018, "reflectance_below_the_gap": 0.18, "electronic_polarisability_Å3_per_formula_unit": 41.1, "static_permittivity_tensor": [[15.2, 0, 0], [0, 15.2, 0], [0, 0, 17.9]], "electronic_permittivity_tensor": [[6.1, 0, 0], [0, 6.1, 0], [0, 0, 6.19]], "born_charges_e": [{"site": "La", "mean": 4.28, "tensor": [[3.59, -0.25, 0.27], [-0.15, 5.45, 0.55], [0.31, 0.1, 3.79]]}, {"site": "Ni", "mean": 1.48, "tensor": [[1.04, -0.02, 0], [0.02, 1.04, 0], [0, 0, 2.35]]}, {"site": "Al", "mean": 2.57, "tensor": [[2.36, 0.09, 0], [-0.09, 2.36, 0], [0, 0, 2.99]]}, {"site": "S1", "mean": -2.44, "tensor": [[-2.31, 0.02, 0], [-0.02, -2.31, 0], [0, 0, -2.7]]}, {"site": "S2", "mean": -2.38, "tensor": [[-2.52, -0.05, 0.1], [-0.16, -1.98, -0.37], [-0.04, -0.24, -2.65]]}, {"site": "S3", "mean": -2.43, "tensor": [[-2.71, 0.32, 0.25], [0.39, -2.56, -0.19], [0.34, -0.15, -2.02]]}], "infrared_active_frequencies_cm-1": [52, 74, 78, 101, 119, 144, 154, 160, 170, 173, 193, 198, 206, 224, 229, 257, 261, 269, 294, 354, 426, 473], "permittivity_that_each_adds": [0.21, 0.19, 0.59, 0.34, 0.24, 2.31, 1.36, 0.87, 0.37, 0.49, 0.01, 0.65, 0.7, 0.05, 0.01, 0.04, 0.91, 0.16, 0.05, 0.01, 0.28, 0.14], "other_optical_frequencies_cm-1": [74, 81, 86, 90, 110, 133, 135, 147, 157, 174, 176, 189, 193, 214, 222, 227, 251, 255, 261, 281, 288, 355, 442, 478], "highest_polar_longitudinal_frequency_cm-1": 493}, "ground_state": {"method": "r²SCAN", "program": "dft", "energy_above_hull_meV_per_atom": 0, "magnetic_order": "antiferromagnetic"}, "notes_on_the_results": {"notes": ["Perturbation theory here doesn't take r²SCAN with spin, so the electronic permittivity is HSE06's, on the same structure. The field's k-mesh was a little too coarse. So HSE06's response is corrected by half of the change that PBEsol+U shows from that mesh to a converged one, since HSE06's electronic permittivity changed by about that share in our tests. Uncorrected, the mean electronic permittivity is 6.05.", "Of the 9.99 that the ions add to the mean permittivity, 2.31 comes from the vibration at 144 cm⁻¹ (kinetic energy 50% S, 32% La and 17% Al), 1.36 from that at 154 cm⁻¹ (60% S and 31% La) and 0.91 from that at 261 cm⁻¹ (90% S). The lowest vibration that adds 0.1 or more is at 52 cm⁻¹ (83% La and 15% S), and adds 0.21. The polar vibrations' mean frequency, weighted by what each adds and taken over inverse squares, is 135 cm⁻¹.", "The lowest optical vibration's kinetic energy is 83% La and 15% S, and the highest one's 63% Al and 37% S.", "For comparison, the crystal was relaxed again and calculated wholly in PBEsol, with a U of 6.2 eV on Ni. Its volume there is 4.3% smaller. That gives a mean electronic permittivity of 7.58 and a static one of 18.4, with the lowest vibration at 53 cm⁻¹. That relaxation, and any run in PBEsol with phonons or Berry phases, count in this record's times, but not in its values.", "The remaining notes are on the crystal's structure and ground state.", "Without a U, the gap in r²SCAN of a compound with moments on an open d shell can be several times too narrow."]}, "run_times": {"this_property": ["r²SCAN finite-difference Γ-point phonons with their ground state (24 atoms, 45 k-points, spin-polarised): 27 min on 16 vCPUs (AMD EPYC).", "r²SCAN single point with Berry-phase polarisation, 25 runs (24 atoms, 45 k-points, spin-polarised): 1.9 to 4.2 min each on 16 vCPUs (AMD EPYC), summing to 79 min.", "HSE06 single point (24 atoms, 12 k-points, spin-polarised): 76 s on 16 vCPUs (AMD EPYC).", "HSE06 DFPT permittivity and Born charges with their ground state (24 atoms, 12 k-points, spin-polarised): 32 min on 32 vCPUs (AMD EPYC).", "PBEsol+U single point (24 atoms, 36 k-points, spin-polarised): 52 s on 4 vCPUs (AMD EPYC).", "PBEsol+U single point, 2 runs (24 atoms, spin-polarised): 26 s (96 k-points) and 29 s (112 k-points) on 16 vCPUs (AMD EPYC).", "PBEsol+U single point with band energies, 4 runs (24 atoms, spin-polarised): from 46 s (96 k-points, bands at 33 k-points) to 66 s (112 k-points, bands at 33 k-points) on 16 vCPUs (AMD EPYC), summing to 3.6 min.", "PBEsol+U DFPT permittivity and Born charges with their ground state, 2 runs (24 atoms, spin-polarised): 2.8 min (12 k-points) and 9.4 min (45 k-points, 96-point k-mesh for the field's response in a reduced basis) on 16 vCPUs (AMD EPYC).", "PBEsol+U relaxation (24 atoms, 36 k-points, spin-polarised, 6 steps): 38 s on 16 vCPUs (AMD EPYC).", "PBEsol+U DFPT Γ-point phonons, permittivity and Born charges with their ground state (24 atoms, 45 k-points, 288-point k-mesh for the field's response in a reduced basis, spin-polarised): 40 min on 32 vCPUs (Intel Xeon).", "Together these used 72 vCPU-hours."]}}